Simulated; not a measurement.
{"formula": "Sc2MgZr", "space_group": "R3m", "property": "plasma frequency and Fermi velocity", "method": {"name": "r²SCAN", "program": "The DFT code and BoltzTraP2 26.3.1", "known_error": "In our tests on 28 metals, its plasma frequencies missed the measured ones by 13% in the median and were mostly too high, most of all in the magnets Fe and FeSn, at 1.7 and 2.6 times the measured."}, "notes": ["BoltzTraP2 interpolated the bands from 515 irreducible k-points. The sums over the Fermi surface are at 300 K, without spin–orbit coupling. The plasma frequency is Drude's, unscreened. All electrons are taken to have one mean free path λ, which isn't calculated. Correlations that make electrons heavier are left out.", "These are the figures of the magnetic order that is given, and can change much with that order."], "caution": "The crystal's structure or ground state is in some doubt; see the notes after the results.", "values": {"plasma_frequency_eV": 2.48, "rms_fermi_velocity_1e5_m_per_s": 2.64, "resistivity_times_mean_free_path_1e-16_ohm_m2": 23.4, "lowest_plasma_frequency_eV": 1.23, "highest_plasma_frequency_eV": 2.91, "resistivity_times_mean_free_path_along_best_axis_1e-16_ohm_m2": 17.5, "resistivity_times_mean_free_path_along_worst_axis_1e-16_ohm_m2": 71.2, "spin_polarisation_of_current_percent": 7}, "structure": {"cell": {"a": 3.241, "c": 31.798}, "sites": [["Sc", "3a", 0, 0, 0], ["Sc", "3a", 0, 0, 0.172], ["Mg", "3a", 0, 0, 0.4194], ["Zr", "3a", 0, 0, 0.5858]], "relaxed_in": "r²SCAN", "starting_structure": "a calculated one from the Alexandria database"}, "ground_state": {"method": "r²SCAN", "program": "dft", "energy_above_hull_meV_per_atom": 68, "magnetic_order": "ferrimagnetic", "kind_of_order_is_decided_in_this_method": false}, "notes_on_the_results": {"notes": ["The plasma frequency is 2.91 eV in the ab plane and 1.23 along c, with a root mean square of 2.48.", "The resistivity times λ is 17.5 × 10⁻¹⁶ Ω m² in the ab plane and 71.2 along c, with a harmonic mean of 23.4.", "The mean plasma frequency is 1.81 eV for the majority spin and 1.69 eV for the minority spin, which add in squares. In these sums the two spins have 0.43 and 0.39 states per eV and atom, with root-mean-square velocities of 2.67 and 2.61 × 10⁵ m/s. With one relaxation time, the current's spin polarisation is 7%, in favour of the majority spin.", "The remaining notes are on the crystal's structure and ground state.", "Another structure of this formula, one from OQMD in space group P4/mmm, lies 68 meV per atom below the crystal.", "DFT often gives a metal weak moments that the real one lacks, so this one's may not be real."]}, "run_times": {"this_property": ["r²SCAN single point with band energies, 5 runs (4 atoms, 2,646 k-points, spin-polarised): from 54 s (bands at 88 k-points) to 97 s (bands at 320 k-points) on 16 vCPUs (Intel Xeon), summing to 6.2 min.", "BoltzTraP2, band interpolation and Boltzmann transport, 3 runs (4 atoms, 10 bands): from 4 s (88 irreducible k-points) to 5 s (515 irreducible k-points) on 4 vCPUs (AMD EPYC), summing to 13 s.", "Together these used 99 vCPU-minutes."]}}